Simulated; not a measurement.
{"formula": "Sr2MgSe3", "space_group": "Pnma", "property": "band gap", "method": {"name": "HSE06, without phonons or spin–orbit coupling, but for the values that name the coupling", "program": "dft", "known_error": "In our tests on 150 semiconductors to which it gave 1 to 4 eV, HSE06 missed the measured gap by 0.3 eV on average, and was up to about 1 eV too narrow in ionic ones."}, "notes": ["In our tests on 16 gaps under 4 eV, HSE06 with the coupling was 0.2 eV narrower than measured on average, and it can be 1 eV narrower in an ionic crystal."], "structure": {"cell": {"a": 8.917, "b": 4.284, "c": 17.207}, "sites": [["Sr", "4c", 0.0823, 0.25, 0.2161], ["Sr", "4c", 0.2276, 0.25, 0.9564], ["Mg", "4c", 0.1161, 0.25, 0.6293], ["Se", "4c", 0.0272, 0.25, 0.404], ["Se", "4c", 0.1787, 0.25, 0.774], ["Se", "4c", 0.3768, 0.25, 0.5724]], "relaxed_in": "r²SCAN+rVV10", "starting_structure": "a calculated one from the Alexandria database"}, "values": {"band_gap_eV": 3.1, "gap_type": "direct", "valence_top_at": "Γ", "conduction_bottom_at": "Γ", "least_direct_gap_eV": 3.1, "band_gap_with_spin_orbit_eV": 3.03}, "ground_state": {"method": "r²SCAN+rVV10", "program": "dft", "energy_above_hull_meV_per_atom": 55, "band_gap_eV": 2.64, "magnetic_order": "none"}, "notes_on_the_results": {"notes": ["The gap with spin–orbit coupling is HSE06's, less the 0.07 eV that the coupling takes from the gap in r²SCAN on this structure."]}, "run_times": {"this_property": ["HSE06 single point with band energies (24 atoms, 18 k-points, bands at 4 k-points): 36 s on 32 vCPUs (AMD EPYC).", "r²SCAN single point (24 atoms, 16 k-points): 22 s on 4 vCPUs (AMD EPYC).", "r²SCAN single point (24 atoms, 72 k-points): 17 s on 16 vCPUs (AMD EPYC).", "r²SCAN single point with band energies (24 atoms, 16 k-points, bands at 32 k-points): 14 s on 16 vCPUs (AMD EPYC).", "r²SCAN single point with band energies (24 atoms, 16 k-points, bands at 4 k-points): 23 s on 4 vCPUs (AMD EPYC).", "r²SCAN+SOC single point with band energies (24 atoms, 16 k-points, with a search for the band edges over many further k-points): 29 s on 16 vCPUs (AMD EPYC).", "Together these used 38 vCPU-minutes.", "Of these, the runs added for a study of the band edges with spin–orbit coupling (methods run: r²SCAN, r²SCAN+SOC) used 19 vCPU-minutes.", "A calculation may also rest on runs that weren't added for it."]}}